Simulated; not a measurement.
{"formula": "Ta2Co2Al", "space_group": "P4/mbm", "property": "magnetic ground state among collinear orders", "method": {"name": "r²SCAN", "program": "dft", "known_error": "On metals of V to Ni other than oxides and halides in our tests, it told rightly whether a magnet has a net moment or is an antiferromagnet in 82 of 96, made strong magnets' net moments 14% too large on average, and gave moments to 13 of 22 that have no magnetic order. Its competing phases and elements may have used any of our builds. Put on one zero, their energies agreed within 0.13 meV per atom in nine of ten, but about one magnetic run in fifty ended in another state."}, "notes": ["The moments are spins alone, and a site's is that within a sphere whose radius is about 0.4 of its atom's shortest bond.", "The values with spin–orbit coupling rest on a further run, with no atom moved and the spins started along c. All the others leave it out.", "r²SCAN puts the magnetic metals Cr, Fe and Co too low in energy beside many of their compounds, so one that has been made can seem unstable, most of all where that element is among its competing phases.", "Plain r²SCAN's moments in the antiferromagnetic metals that we tested were about right where the measured ones are large, but 1 to 2 μB too high where those are about 2 μB or less. Plain r²SCAN also gives moments, small or large, to many metals that have no magnetic order."], "caution": "Some of these results are doubtful; see the notes after them.", "values": {"magnetic_order": "antiferromagnetic", "kind_of_order_is_decided_in_this_method": true, "net_moment_μB_per_formula_unit": 0.0, "site_moments_μB": {"Co": [0.87, -0.87]}, "with_spin_orbit": {"sizes_of_spin_moments_μB": {"Co": 0.86}}, "without_it_on_the_same_k_points": {"sizes_of_spin_moments_μB": {"Co": 0.87}}, "list_of_orders": [{"order": "the ground state's order (spins opposed in none of the Co–Co pairs at 2.49 Å, all at 3.81 Å and none at 5.39 Å)", "energy_meV_per_magnetic_atom": -36}, {"order": "spins opposed in all of the Co–Co pairs at 2.49 Å, half at 3.81 Å and all at 5.39 Å", "energy_meV_per_magnetic_atom": -28}, {"order": "spins opposed in all of the Co–Co pairs at 2.49 Å, half at 3.81 Å and none at 5.39 Å", "energy_meV_per_magnetic_atom": -24}, {"order": "spins opposed in half of the Co–Co pairs at 2.49 Å, half at 3.81 Å and half at 5.39 Å", "energy_meV_per_magnetic_atom": -22}, {"order": "parallel spins (0.5 μB on Co)", "energy_meV_per_magnetic_atom": 0}]}, "structure": {"cell": {"a": 6.854, "c": 3.066}, "sites": [["Ta", "4g", 0.1693, 0.6693, 0], ["Co", "4h", 0.3703, 0.8703, 0.5], ["Al", "2b", 0, 0, 0.5]], "relaxed_in": "r²SCAN", "starting_structure": "a calculated one from the Alexandria database"}, "ground_state": {"method": "r²SCAN", "program": "dft", "energy_above_hull_meV_per_atom": 164}, "notes_on_the_results": {"notes": ["By their coarse meshes of k-points, the list's energies can be several meV off.", "Spins are parallel out to 3.07 Å, and opposed in all of the Co–Co pairs at 3.80 Å and in none at 3.96 Å. The spins form (100) layers 1.8 Å apart, two up and two down.", "This is the lowest state found from 12 collinear starts. The list's distances and energies, per Co, are from rougher runs with fewer k-points, on the structure relaxed from parallel spins. With the two compared states relaxed and with the full k-points, this state lies 39 meV per Co below parallel spins. The list leaves out further states, from −9.4 up."]}}